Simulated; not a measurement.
{"material": "amorphous SiO₂/largely crystalline HfO₂ with an oxide layer of 75% Be and 25% Sr", "family": "dipole layers between amorphous silica and largely crystalline hafnia", "design": {"dopant": "Be", "codopant": "Sr", "share": 25}, "added_cations_1e14_per_cm2": {"Be": 5.44, "Sr": 1.81}, "method": "Learned potentials made this structure. NEP89 quenched the two films, and PET-MAD relaxed them, and then, with every mass set to 25 u, melted the middle of the stack at 5000 K, held it at 3200 K for 4.5 ps, cooled it to 1400 K in 9 ps and then to 100 K, and relaxed it. r²SCAN at 500 eV (PAW, Γ point, dipole correction) then relaxed it for up to 12 steps, towards 0.12 eV/Å. Atoms tagged 0 stayed where the potentials put them, and those tagged 2 moved as one body. The undoped stacks' and crystalline oxides' values were calculated beforehand in the DFT code, with the same PAW files. A threshold shift is the vacuum step of a blank, which is the same stack with a layer of HfO₂, less this stack's.", "check_against_measurements": "This method missed its check: for six elements, differences between mean shifts were 0.32 V off, where 0.25 was allowed and predicting no change gives 0.44. That supports a large change's direction, and not its size. The other quantities are unchecked. No measured shift was compared for Be. Measured with Sr alone, in other stacks: the most negative of five caps of unknown dose (Kirsch et al., Applied Physics Letters, 2008), whose shifts were 0.25 to 0.6 V in size (Sivasubramani et al., VLSI Symposium 2007).", "limits": "There is no silicon channel, gate metal or fixed charge, and the layer was put at the interface by hand. The potentials have no explicit long-range electrostatics. PET-MAD's energies favour large dipoles more than r²SCAN's do, so it probably exaggerates differences between layers. The slab's free faces can set its gap. The melt's height is fixed by an assumed volume for each oxide, which the added thickness mostly repeats.", "note": "This is one small glass. Its step scatters from glass to glass by 0.6 to 1.2 V, depending on the layer, so only the mean of many is a prediction. A state's shares are as the DFT code divides it among the atoms, and another division would give other shares.", "zero_of_the_shifts": "The blank only adds HfO₂ to HfO₂, which should shift nothing, yet its vacuum step lies 0.26 ± 0.05 V from that of the stack with no layer, for an unknown cause. So the zero of these shifts is unsure by about that much, and those from the blank were mostly more negative than the measured ones.", "threshold_shift_of_all_cells_V": {"mean": -0.321, "standard_error": 0.072, "cells": 128, "mean_from_the_stack_with_no_layer": -0.056}, "r2SCAN": {"vacuum_step_hafnia_less_silica_eV": -1.086, "slab_gap_eV": 4.179, "highest_filled_state_shares": {"O": 0.95, "Si": 0.0, "Hf": 0.04, "Sr": 0.0, "Be": 0.01}, "lowest_empty_state_shares": {"O": 0.39, "Si": 0.0, "Hf": 0.59, "Sr": 0.0, "Be": 0.0}, "threshold_shift_V": -0.838, "largest_force_left_eV_per_angstrom": 0.11, "dopants": {"Be": {"effective_coordination_number": 3.08, "oxygen_bond_angstrom": 1.572, "share_of_its_oxygens_on_Si": 0.38, "share_of_its_oxygens_on_Hf": 0.69}, "Sr": {"effective_coordination_number": 5.81, "oxygen_bond_angstrom": 2.565, "share_of_its_oxygens_on_Si": 0.62, "share_of_its_oxygens_on_Hf": 0.62}}, "Si_O_Si_bridges": 41, "oxygens_on_one_Si": 14, "O_O_bonds": 0}, "structure_from_the_learned_potentials": {"cell_angstrom": [10.5, 10.5, 28.0], "elements": "O O O O O Si O Si O O O O Si O Si O Si O Si O O O O Si O Si Si Si O Si O O O Si O Si Si O Si Si O O Si O O Si O Si O O O O O O O Si Si O O O O Si O O O O O O Si O O Si O O O O Hf O Hf Hf Hf Hf O O O O O O O Hf O O O O O O Hf O Hf Hf O O O O O O Hf O O O O Hf O Hf O O O Hf O Hf O O O O Hf O O O O O Hf Hf Hf O O Hf Hf O O Hf O Hf Hf Hf Sr Be Be O O O Be O Be O Sr O O O Be Be", "tags": "1110100010101001100111111110100100011111110100100011001110100000010000101121112222212122212111212212111121221121212122222211221222121111121121121111111111111111", "positions_angstrom": [[3.499, 2.055, 10.072], [2.491, 7.613, 9.88], [7.494, 6.831, 9.594], [7.817, 4.798, 8.092], [7.998, 3.512, 14.247], [1.522, 1.25, 6.341], [5.402, 3.393, 7.835], [4.64, 0.647, 6.472], [3.673, 10.132, 13.697], [2.52, 8.545, 5.521], [4.117, 4.755, 9.874], [1.077, 5.396, 6.822], [4.261, 0.703, 9.549], [9.558, 6.74, 8.053], [8.636, 4.002, 6.936], [9.371, 1.298, 9.604], [1.944, 7.181, 11.298], [3.071, 0.876, 6.227], [10.462, 2.067, 8.695], [1.781, 8.433, 12.337], [2.964, 6.057, 11.954], [6.722, 8.672, 11.216], [2.117, 3.525, 12.001], [9.57, 5.798, 11.622], [5.672, 2.87, 15.602], [9.4, 2.622, 13.953], [2.3, 0.456, 13.57], [1.106, 8.886, 6.239], [9.91, 4.925, 12.892], [4.436, 5.568, 5.84], [0.708, 10.421, 5.778], [0.903, 2.614, 9.958], [4.964, 9.688, 5.839], [10.241, 6.297, 6.634], [1.336, 2.779, 5.736], [6.473, 10.183, 11.652], [4.42, 5.203, 11.425], [10.073, 10.086, 11.501], [2.122, 2.297, 10.974], [9.229, 0.915, 11.209], [8.246, 6.676, 12.044], [9.278, 5.01, 10.241], [2.011, 4.146, 6.368], [9.495, 2.048, 12.414], [1.316, 8.785, 7.865], [4.153, 4.334, 8.32], [7.64, 0.692, 11.252], [5.995, 3.208, 6.311], [0.04, 7.7, 5.856], [4.352, 5.691, 7.461], [0.454, 6.575, 11.244], [6.817, 5.338, 15.925], [7.597, 3.036, 6.205], [9.241, 5.176, 5.966], [3.033, 10.142, 9.494], [7.022, 3.738, 15.57], [6.962, 7.107, 11.082], [9.753, 3.099, 7.677], [5.57, 6.374, 11.4], [5.626, 4.54, 5.446], [3.855, 8.33, 7.76], [4.02, 8.399, 6.13], [4.667, 7.1, 5.394], [5.421, 1.825, 5.707], [1.115, 1.322, 7.886], [5.208, 0.291, 10.808], [2.792, 3.655, 7.721], [5.012, 0.698, 8.057], [2.661, 8.774, 8.782], [3.067, 4.83, 5.326], [2.584, 1.723, 14.514], [8.626, 5.834, 9.022], [3.963, 6.263, 17.026], [5.647, 3.261, 18.287], [2.253, 2.088, 22.673], [9.4, 8.49, 18.821], [1.926, 7.093, 16.46], [2.301, 8.487, 17.899], [7.503, 8.486, 22.246], [2.252, 5.9, 21.15], [0.503, 8.487, 22.248], [0.503, 3.236, 22.248], [7.503, 7.013, 20.858], [9.18, 0.508, 19.054], [0.502, 9.738, 20.663], [9.31, 1.417, 15.047], [0.503, 1.765, 20.858], [5.754, 7.341, 22.672], [0.503, 4.488, 20.665], [4.082, 4.762, 18.465], [9.251, 9.78, 22.619], [2.509, 4.612, 15.008], [0.466, 5.756, 16.92], [0.321, 0.378, 16.964], [9.252, 2.088, 22.671], [9.151, 3.22, 18.937], [4.004, 8.486, 22.249], [7.502, 1.763, 20.857], [5.794, 7.135, 16.674], [5.752, 5.9, 21.15], [7.691, 7.545, 17.341], [2.221, 0.331, 19.068], [5.891, 5.748, 18.919], [8.303, 8.802, 14.517], [2.252, 7.339, 22.674], [2.183, 5.358, 19.006], [5.752, 0.65, 21.147], [9.253, 7.339, 22.673], [5.909, 0.333, 19.087], [0.887, 10.131, 13.895], [4.001, 4.486, 20.667], [0.657, 9.579, 18.465], [7.502, 9.737, 20.662], [1.43, 4.786, 13.378], [4.001, 9.736, 20.664], [4.303, 0.916, 17.022], [2.25, 9.781, 22.622], [2.252, 0.651, 21.148], [0.503, 7.014, 20.859], [9.253, 0.651, 21.147], [5.752, 2.09, 22.672], [5.752, 4.532, 22.624], [8.162, 10.465, 16.826], [9.072, 5.769, 18.909], [7.502, 3.235, 22.248], [4.003, 1.764, 20.859], [0.204, 8.36, 16.249], [4.002, 7.012, 20.862], [7.5, 4.487, 20.665], [2.25, 4.531, 22.625], [7.365, 4.222, 18.614], [9.253, 5.9, 21.149], [7.499, 9.535, 18.471], [0.531, 2.981, 17.307], [2.942, 8.066, 14.954], [1.984, 2.977, 15.905], [4.091, 10.123, 18.409], [9.252, 4.529, 22.621], [5.493, 8.658, 17.914], [9.329, 1.735, 17.466], [5.753, 9.781, 22.621], [0.283, 4.577, 18.529], [9.697, 9.901, 15.409], [4.003, 3.235, 22.249], [9.163, 6.473, 15.048], [1.881, 7.879, 13.858], [4.856, 2.4, 17.031], [1.025, 6.674, 14.213], [2.066, 0.954, 11.998], [7.971, 3.249, 16.821], [0.67, 9.618, 12.363], [0.314, 3.341, 14.456], [8.85, 7.188, 18.292], [5.598, 8.385, 15.026], [5.008, 1.994, 13.464], [6.323, 10.245, 13.253], [3.423, 3.333, 17.234], [4.815, 4.072, 12.422], [6.806, 9.163, 14.283], [4.152, 8.942, 14.558]]}, "structure_after_r2SCAN": {"cell_angstrom": [10.5, 10.5, 28.0], "elements": "O O O O O Si O Si O O O O Si O Si O Si O Si O O O O Si O Si Si Si O Si O O O Si O Si Si O Si Si O O Si O O Si O Si O O O O O O O Si Si O O O O Si O O O O O O Si O O Si O O O O Hf O Hf Hf Hf Hf O O O O O O O Hf O O O O O O Hf O Hf Hf O O O O O O Hf O O O O Hf O Hf O O O Hf O Hf O O O O Hf O O O O O Hf Hf Hf O O Hf Hf O O Hf O Hf Hf Hf Sr Be Be O O O Be O Be O Sr O O O Be Be", "tags": "1110100010101001100111111110100100011111110100100011001110100000010000101121112222212122212111212212111121221121212122222211221222121111121121121111111111111111", "positions_angstrom": [[3.493, 2.1, 9.978], [2.51, 7.583, 9.837], [7.483, 6.837, 9.551], [7.817, 4.798, 8.092], [8.052, 3.571, 14.056], [1.522, 1.25, 6.341], [5.402, 3.393, 7.835], [4.64, 0.647, 6.472], [3.759, 10.15, 13.494], [2.52, 8.545, 5.521], [4.134, 4.791, 9.862], [1.077, 5.396, 6.822], [4.248, 0.721, 9.529], [9.558, 6.74, 8.053], [8.636, 4.002, 6.936], [9.389, 1.248, 9.553], [1.95, 7.202, 11.261], [3.071, 0.876, 6.227], [10.462, 2.067, 8.695], [1.789, 8.494, 12.238], [2.991, 6.108, 11.928], [6.789, 8.767, 11.082], [2.174, 3.593, 11.908], [9.57, 5.853, 11.606], [5.754, 2.994, 15.439], [9.474, 2.708, 13.804], [2.399, 0.495, 13.417], [1.106, 8.886, 6.239], [9.936, 5.014, 12.89], [4.436, 5.568, 5.84], [0.708, 10.421, 5.778], [0.883, 2.672, 9.923], [4.964, 9.688, 5.839], [10.241, 6.297, 6.634], [1.336, 2.779, 5.736], [6.501, 10.251, 11.581], [4.451, 5.284, 11.394], [10.007, 10.102, 11.509], [2.132, 2.358, 10.9], [9.222, 0.952, 11.165], [8.25, 6.749, 11.995], [9.263, 5.023, 10.253], [2.011, 4.146, 6.368], [9.564, 2.145, 12.266], [1.316, 8.785, 7.865], [4.153, 4.334, 8.32], [7.622, 0.825, 11.208], [5.995, 3.208, 6.311], [0.04, 7.7, 5.856], [4.352, 5.691, 7.461], [0.463, 6.6, 11.194], [6.945, 5.434, 15.784], [7.597, 3.036, 6.205], [9.241, 5.176, 5.966], [3.034, 10.141, 9.496], [7.113, 3.839, 15.387], [6.971, 7.187, 11.026], [9.753, 3.099, 7.677], [5.558, 6.501, 11.356], [5.626, 4.54, 5.446], [3.855, 8.33, 7.76], [4.02, 8.399, 6.13], [4.667, 7.1, 5.394], [5.421, 1.825, 5.707], [1.115, 1.322, 7.886], [5.201, 0.356, 10.791], [2.792, 3.655, 7.721], [5.012, 0.698, 8.057], [2.661, 8.774, 8.782], [3.067, 4.83, 5.326], [2.721, 1.769, 14.328], [8.626, 5.834, 9.022], [4.054, 6.36, 16.823], [5.777, 3.4, 18.095], [2.367, 2.248, 22.442], [9.513, 8.632, 18.635], [2.054, 7.184, 16.355], [2.42, 8.605, 17.751], [7.617, 8.646, 22.015], [2.366, 6.06, 20.92], [0.617, 8.647, 22.018], [0.617, 3.396, 22.017], [7.617, 7.173, 20.627], [9.314, 0.653, 18.836], [0.616, 9.898, 20.433], [9.351, 1.493, 14.87], [0.618, 1.925, 20.627], [5.868, 7.501, 22.441], [0.617, 4.648, 20.434], [4.189, 4.883, 18.269], [9.365, 9.94, 22.388], [2.577, 4.624, 14.913], [0.523, 5.894, 16.732], [0.455, 0.535, 16.736], [9.366, 2.248, 22.441], [9.257, 3.368, 18.728], [4.118, 8.646, 22.018], [7.616, 1.923, 20.627], [5.896, 7.222, 16.55], [5.866, 6.06, 20.919], [7.804, 7.67, 17.165], [2.33, 0.488, 18.833], [5.998, 5.911, 18.662], [8.401, 8.871, 14.382], [2.366, 7.499, 22.443], [2.29, 5.53, 18.762], [5.866, 0.81, 20.917], [9.367, 7.499, 22.442], [6.015, 0.481, 18.854], [0.979, 10.2, 13.786], [4.115, 4.646, 20.436], [0.767, 9.726, 18.252], [7.616, 9.897, 20.431], [1.491, 4.85, 13.31], [4.115, 9.896, 20.434], [4.386, 1.042, 16.784], [2.364, 9.941, 22.391], [2.366, 0.811, 20.918], [0.617, 7.174, 20.628], [9.367, 0.811, 20.916], [5.866, 2.25, 22.442], [5.866, 4.692, 22.393], [8.277, 10.57, 16.644], [9.18, 5.915, 18.699], [7.616, 3.395, 22.018], [4.117, 1.924, 20.628], [0.319, 8.492, 16.121], [4.116, 7.172, 20.631], [7.614, 4.647, 20.434], [2.364, 4.691, 22.394], [7.49, 4.371, 18.386], [9.367, 6.06, 20.918], [7.597, 9.656, 18.27], [0.654, 3.105, 17.138], [3.025, 8.155, 14.828], [2.129, 2.956, 15.785], [4.195, 10.261, 18.196], [9.366, 4.689, 22.391], [5.588, 8.782, 17.73], [9.447, 1.868, 17.26], [5.867, 9.941, 22.39], [0.389, 4.71, 18.321], [9.792, 9.992, 15.247], [4.117, 3.395, 22.018], [9.252, 6.597, 14.975], [1.931, 7.982, 13.769], [4.97, 2.522, 16.858], [1.117, 6.746, 14.102], [2.066, 0.992, 11.87], [8.078, 3.344, 16.615], [0.696, 9.691, 12.275], [0.409, 3.356, 14.323], [8.972, 7.336, 18.107], [5.687, 8.429, 14.878], [5.123, 2.05, 13.338], [6.394, 10.289, 13.18], [3.532, 3.421, 17.101], [4.884, 4.166, 12.387], [6.9, 9.208, 14.18], [4.255, 8.983, 14.39]]}, "run_times": ["melt and quench of 2 cells with the learned potential PET-MAD, 64 runs (160 atoms): 2,404 to 5,234 s each on 4 vCPUs (AMD EPYC, Intel Xeon).", "r²SCAN relaxation, 128 runs (160 atoms): 104 to 851 s each on 16 vCPUs (AMD EPYC, Intel Xeon).", "HSE06 single point, 4 runs (160 atoms): 372 to 573 s each on 16 vCPUs (AMD EPYC, Intel Xeon)."]}